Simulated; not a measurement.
{"formula": "Cs2SnAsH", "space_group": "P2_1/m", "property": "spin–orbit splittings at the band edges", "method": {"name": "r²SCAN with spin–orbit coupling", "program": "dft", "known_error": "In our tests on 11 semiconductors with no atom heavier than tellurium, r²SCAN's split-off energies were typically 5% under the measured ones (in Carrier and Wei, arXiv:cond-mat/0403409), while its gaps are usually too narrow, and its spin splittings have had only one test against measurement (Sakano et al., arXiv:1205.3005)."}, "notes": ["The bands, and so the gap, were made self-consistent with spin–orbit coupling, with no atom moved.", "The crystal has an inversion, which with time reversal keeps every level twofold, so no band's spins are split.", "Coordinates of k are in the reciprocal axes of the conventional cell."], "caution": "The crystal's structure or ground state is in some doubt; see the notes after the results.", "structure": {"cell": {"a": 7.196, "b": 4.229, "c": 11.377, "beta": 99.56}, "sites": [["Cs", "2e", 0.2074, 0.25, 0.4026], ["Cs", "2e", 0.7189, 0.25, 0.9438], ["Sn", "2e", 0.6889, 0.25, 0.3028], ["As", "2e", 0.1564, 0.25, 0.795], ["H", "2e", 0.4581, 0.25, 0.2048]], "relaxed_in": "r²SCAN+rVV10", "starting_structure": "a calculated one from the Alexandria database"}, "values": {"r²SCAN_gap_without_the_coupling_eV": 0.87, "r²SCAN_gap_with_the_coupling_eV": 0.87, "valence_top_at": "near k = (0.31, 0, −0.37)", "conduction_bottom_at": "near k = (0.35, 0, −0.42)", "valence_spin_splitting_meV": 0, "valence_spin_splitting_coefficient_α_eV_Å": 0, "conduction_spin_splitting_meV": 0, "conduction_spin_splitting_coefficient_α_eV_Å": 0}, "ground_state": {"method": "r²SCAN+rVV10", "program": "dft", "energy_above_hull_meV_per_atom": 1, "magnetic_order": "none"}, "notes_on_the_results": {"notes": ["Without the coupling, neither edge is a threefold level that lies clear of the other bands, so no split-off energy is given.", "The remaining notes are on the crystal's structure and ground state.", "At its size, the gap in r²SCAN+rVV10 is typically 20 to 40% too narrow, by our tests, and can be under half the real one."]}, "run_times": {"this_property": ["r²SCAN single point, 2 runs (10 atoms): 11 s (30 k-points) and 18 s (126 k-points) on 4 vCPUs (Intel Xeon).", "r²SCAN single point with band energies (10 atoms, 72 k-points, bands at 127 k-points): 6 s on 16 vCPUs (AMD EPYC).", "r²SCAN single point with band energies, 2 runs (10 atoms, 72 k-points): 15 s (bands at 11 k-points) and 25 s (bands at 39 k-points) on 4 vCPUs (Intel Xeon).", "r²SCAN+SOC single point with band energies (10 atoms, 48 k-points, with a search for the band edges over many further k-points): 12 s on 16 vCPUs (Intel Xeon).", "Together these used 9.4 vCPU-minutes."]}}